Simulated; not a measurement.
{"property": "core-level binding energies and their shifts (XPS)", "surface": "Mo(110), with half a layer of O in threefold hollows (2×1)", "species": "SiH3(NiPr2) ((diisopropylamino)silane), adsorbed whole. 1 of its H is bonded to 1 Mo of the surface.", "structure_from": "r²SCAN+rVV10 in our DFT code relaxed it, after a search with a learned potential. It's the lowest structure found in which the adsorbate stays whole, but the search also met a lower product of a reaction. In that functional it lies at -1.16 eV from the clean slab and the free adsorbate.", "series": ["Core levels after adsorption of the monoaminosilanes on Mo(110), with half a layer of O in threefold hollows (2×1), changing the amino group", "Core levels after adsorption of SiH3(NiPr2) on metals with adsorbed O, changing the metal, with its usual cover of O", "Core levels after adsorption of SiH3(NiPr2) on the metals, nitrides and oxides that meet in selective deposition, changing the surface"], "slab": "The slab was cut from the bulk crystal, with 4 atomic layers. The lowest 2 are held at the bulk's places. Here its cell has 64 Mo, 8 O, Si, 17 H, 6 C and N in all, on 1.12 nm², which makes 0.89 of the added species per nm². The pattern of O is borrowed from W(110).", "definition": "A binding energy is the energy that takes one electron out of that atom's core shell, with the other electrons relaxed and the nuclei held, as in the main line of an X-ray photoelectron spectrum (XPS). It counts from the Fermi level. For a shift from a gas, the clean face's work function is added. A shift is this line less the other, so that a positive one is a higher binding energy. Its initial-state part is the change in the depth of the shell's Kohn–Sham level without a hole, and its final-state part is the rest, which is negative where the hole is better screened. Satellites, multiplets and vibrations are left out.", "method": "Plane-wave PAW DFT in VASP 6.6.1, in r²SCAN, RPBE and PBEsol, all on that one structure, with a cutoff of 450 eV, real-space projectors, Gaussian smearing of 0.15 eV, a Γ-centred 3×3 mesh, and the Coulomb kernel cut off across the vacuum. The PAW files are Mo_sv, O, Si_GW, H, C and N_GW. Each energy is the difference of two self-consistent total energies, with and without the hole (ΔSCF). The hole is spherical and has no spin, and the rest of the core is frozen. The runs have no spin. The electron goes to the Fermi level. Our own classical correction, for a charge and its mirror image with the calculated dipole, takes out the repulsion of the hole's periodic images. Charges are Bader's, from critic2, and count the hole's own. They're only a rough guide to a shift, since a hole makes its atom's basin swell, and the border between two atoms of one element moves easily. So a species' gain of Bader electrons overstates what the hole draws from the slab, most of all where its atom is bonded to the surface. A bond here is a distance within about 0.4 Å of the sum of two covalent radii.", "scale": "The calculation gives only differences, so each functional is made to match one measured line of each element, which no shift depends on: Si 2p3/2 at 107.1 eV in SiH4 gas (our estimate from the 107.3 eV that Ozaki et al., 2016 give for Si 2p, which we take for the doublet's centre); N 1s at 405.52 eV in NH3 gas (as given by Jana and Herbert, 2023); C 1s at 290.84 eV in CH4 gas (as given by Wang and Chong, 2025); Mo 3d5/2 at 227.9 eV from the Fermi level in molybdenum (as given by the X-Ray Data Booklet).", "known_errors": "Our lab check was on faces of metals, clean and with atoms or small molecules. r²SCAN missed 19 measured shifts of the substrate's own top atoms by 0.07 eV on average, or 20% of their mean size (RPBE by 0.06 eV and PBEsol by 0.06 eV), and by 0.1 at most, and had the right sign in 15 of the 15 of 0.2 eV or more. It missed 34 binding energies by 0.20 eV on average, or 0.05% (RPBE by 0.26 eV and PBEsol by 0.27 eV), and by 0.7 at most. In a change of those from one species or surface to another it missed by 0.29 eV, or 23% of the changes' mean size. That met our own marks. It had no case like this one, with such a species on this sort of substrate, so these values' errors may be larger. On the molecules by which we chose the PAW files, r²SCAN's shifts differed on average from those of all-electron PySCF, whose whole core relaxes, by 0.18 eV for Si (7%; 6 molecules; 0.11 eV in the final-state part alone), 0.04 eV for N (1%; 8 molecules; 0.02 eV in the final-state part alone), 0.05 eV for C (1%; 10 molecules; 0.03 eV in the final-state part alone) and 0.17 eV for Mo (3%; 4 molecules; 0.04 eV in the final-state part alone). In tests on Al, Cu or Ru, a line moved by 0.02 eV on average and 0.07 at most with the holes twice as far apart, at the same coverage (6 holes, in PBEsol); by 0.01 eV on average and 0.02 at most with a finer k-mesh (6 holes, in PBEsol); by 0.04 eV on average and 0.14 at most with a cutoff of 600 eV and exact projectors (6 holes, in r²SCAN). At the top of a tall species the holes' distance moved one by 0.11 eV. No thicker slab of a metal was tested. No shift of a surface species from a free molecule was checked against measurements, and such a one also has the error of the face's vacuum level. The lines are for this coverage, and include the field of the species in the other cells. In three PBEsol tests outside metals, a quarter of the coverage moved a line by 0.14 to 0.37 eV, or 14 to 27% of the species' change to the vacuum level. A line also depends on its structure: bonds 0.02 Å shorter moved one molecule's Hf 4f by 0.22 eV.", "substrate": {"about": "Its own lines are of a hole in a supercell of 64 atoms of the bulk crystal, at the slab's calculated lattice. The scales' crystals have lattices of their own, so even a pure metal's line can differ a little from the one that sets its scale.", "binding_energy_eV": {"Mo 3d5/2": {"r²SCAN": 227.9, "RPBE": 227.9, "PBEsol": 227.9}}, "clean_face's_work_function_eV": {"r²SCAN": 5.09, "RPBE": 4.9, "PBEsol": 5.16}, "work_function_with_the_species_in_r²SCAN_eV": 4.13}, "lines": [{"line": "Si 2p3/2", "atom": "Si1", "which_is": "Si in SiH3(NiPr2), bonded to 3 H and N", "atoms_like_it_with_itself": 1, "bond_lengths_ang": {"H": [1.47, 1.48, 1.6], "N": [1.69]}, "height_over_the_clean_face's_outermost_heavy_atom_ang": 2.1, "binding_energy_eV": {"r²SCAN": 100.67, "RPBE": 100.68, "PBEsol": 100.6}, "shifts": [{"from": "free SiH3(NiPr2)'s Si bonded to 3 H and N", "eV": {"r²SCAN": -0.64, "RPBE": -0.76, "PBEsol": -0.62}, "initial-state_part_in_r²SCAN_eV": 1.67, "final-state_part_in_r²SCAN_eV": -2.31}], "in_r²SCAN": {"bader_charge_without_and_with_the_hole_e": [2.7, 1.85], "species'_gain_of_bader_electrons_with_the_hole": 0.51, "correction_for_the_hole's_images_already_included_eV": -0.06}}, {"line": "N 1s", "atom": "N2", "which_is": "N in SiH3(NiPr2), bonded to 2 C and Si", "atoms_like_it_with_itself": 1, "bond_lengths_ang": {"C": [1.48, 1.48], "Si": [1.69]}, "height_over_the_clean_face's_outermost_heavy_atom_ang": 3.2, "doubt": "With a hole in every cell the work function is under 2 eV, so the species probably draws too many electrons. In one such test, putting the holes twice as far apart cut those by 30%, and the line by 0.11 eV.", "binding_energy_eV": {"r²SCAN": 398.25, "RPBE": 398.33, "PBEsol": 398.38}, "shifts": [{"from": "free SiH3(NiPr2)'s N bonded to 2 C and Si", "eV": {"r²SCAN": -0.29, "RPBE": -0.36, "PBEsol": -0.27}, "initial-state_part_in_r²SCAN_eV": 1.42, "final-state_part_in_r²SCAN_eV": -1.71}], "in_r²SCAN": {"bader_charge_without_and_with_the_hole_e": [-1.55, -1.34], "species'_gain_of_bader_electrons_with_the_hole": 0.36, "correction_for_the_hole's_images_already_included_eV": -0.25}}, {"line": "C 1s", "atom": "C3", "which_is": "C in SiH3(NiPr2), bonded to H, N and 2 C", "atoms_like_it_with_itself": 2, "bond_lengths_ang": {"H": [1.09], "N": [1.48], "C": [1.53, 1.53]}, "height_over_the_clean_face's_outermost_heavy_atom_ang": 3.9, "doubt": "With a hole in every cell the work function is under 2 eV, so the species probably draws too many electrons. In one such test, putting the holes twice as far apart cut those by 30%, and the line by 0.11 eV.", "binding_energy_eV": {"r²SCAN": 286.03, "RPBE": 286.2, "PBEsol": 286.08}, "shifts": [{"from": "free SiH3(NiPr2)'s C bonded to H, N and 2 C", "eV": {"r²SCAN": -0.24, "RPBE": -0.18, "PBEsol": -0.2}, "initial-state_part_in_r²SCAN_eV": 0.99, "final-state_part_in_r²SCAN_eV": -1.23}], "in_r²SCAN": {"bader_charge_without_and_with_the_hole_e": [0.37, -0.72], "species'_gain_of_bader_electrons_with_the_hole": 0.29, "range_of_the_like_atoms'_initial-state_shifts_from_this_one_eV": [0.0, 0.06], "correction_for_the_hole's_images_already_included_eV": -0.41}}, {"line": "C 1s", "atom": "C4", "which_is": "C in SiH3(NiPr2), bonded to 3 H and C", "atoms_like_it_with_itself": 4, "bond_lengths_ang": {"H": [1.09, 1.09, 1.1], "C": [1.53]}, "height_over_the_clean_face's_outermost_heavy_atom_ang": 2.8, "doubt": "With a hole in every cell the work function is under 2 eV, so the species probably draws too many electrons. In one such test, putting the holes twice as far apart cut those by 30%, and the line by 0.11 eV.", "binding_energy_eV": {"r²SCAN": 284.54, "RPBE": 284.64, "PBEsol": 284.52}, "shifts": [{"from": "free SiH3(NiPr2)'s C bonded to 3 H and C", "eV": {"r²SCAN": -0.67, "RPBE": -0.72, "PBEsol": -0.66}, "initial-state_part_in_r²SCAN_eV": 0.82, "final-state_part_in_r²SCAN_eV": -1.49}], "in_r²SCAN": {"bader_charge_without_and_with_the_hole_e": [0.08, -1.1], "species'_gain_of_bader_electrons_with_the_hole": 0.28, "range_of_the_like_atoms'_initial-state_shifts_from_this_one_eV": [-0.09, 0.16], "correction_for_the_hole's_images_already_included_eV": -0.23}}, {"line": "Mo 3d5/2", "atom": "Mo5", "which_is": "surface Mo bonded to H, O and 10 Mo", "atoms_like_it_with_itself": 1, "bond_lengths_ang": {"H": [1.93], "O": [2.09], "Mo": "2.60 to 3.21"}, "height_over_the_clean_face's_outermost_heavy_atom_ang": -1.1, "binding_energy_eV": {"r²SCAN": 228.03, "RPBE": 227.99, "PBEsol": 227.99}, "shifts": [{"from": "the substrate's own line", "eV": {"r²SCAN": 0.13, "RPBE": 0.1, "PBEsol": 0.09}, "initial-state_part_in_r²SCAN_eV": 0.26, "final-state_part_in_r²SCAN_eV": -0.13}], "in_r²SCAN": {"bader_charge_without_and_with_the_hole_e": [0.43, -0.01], "correction_for_the_hole's_images_already_included_eV": 0.0}}], "agreement_of_the_functionals": {"shifts_whose_sign_they_agree_on": 4, "shifts_whose_sign_they_disagree_on": 0, "other_shifts_within_0.1_eV_of_zero_in_one_or_more": 1, "their_mean_span": "0.08 eV, or 19% of the shifts' mean size"}, "clean_face's_top_atoms'_binding_energies_in_r²SCAN_eV": ["Mo bonded to 2 O and 10 Mo, 1.1 Å deep: 228.29", "Mo bonded to O and 10 Mo, 1.2 Å deep: 228.05", "Mo bonded to 14 Mo, 3.4 Å deep: 228.01"], "structure": {"about": "In Å, with z along the outward normal. The atoms with lines are numbered, and the rest of the species and the slab's nearest atoms follow.", "cell_ang": [[10.891, 0.0, 0.0], [-3.63, 10.268, 0.0], [0.0, 0.0, 24.0]], "atoms": ["Si1 0.00 0.00 0.00", "N2 -1.14 -0.54 1.13", "C3 -1.06 -1.86 1.79", "C4 -1.07 -3.00 0.77", "Mo5 0.27 -0.22 -3.17", "H -0.61 -0.28 -1.45", "H 1.26 -0.76 0.11", "H 0.09 1.47 0.02", "C -2.41 0.80 2.78", "C -2.36 0.25 1.35", "C -3.64 -0.51 1.00", "C 0.14 -1.95 2.73", "H -2.45 -0.01 3.50", "H -1.53 1.41 2.99", "H -3.30 1.42 2.92", "H -2.30 1.11 0.67", "H -3.85 -1.30 1.72", "H -3.57 -0.95 0.01", "H -4.49 0.18 1.01", "H -1.96 -1.95 2.40", "H -0.17 -2.95 0.13", "H -1.94 -2.94 0.13", "H -1.06 -3.97 1.26", "H 0.13 -1.13 3.45", "H 0.13 -2.90 3.28", "H 1.08 -1.90 2.17", "O 1.77 0.69 -2.03", "O -2.84 -1.92 -2.07", "Mo -2.33 -0.28 -3.20", "O -3.74 0.66 -2.06", "Mo 1.19 -2.73 -3.24", "O -1.94 -4.48 -2.07", "Mo -0.52 -1.52 -5.44", "Mo 1.31 1.05 -5.40", "Mo -0.62 2.42 -3.27", "O 2.62 -1.91 -2.05", "O 0.80 3.23 -2.07", "Mo 3.13 -0.28 -3.18", "Mo -1.43 1.04 -5.44", "Mo -1.41 -2.86 -3.19", "Mo 2.22 2.28 -3.20", "Mo 2.20 -1.51 -5.39"]}, "run_times": ["the ground state of a slab in VASP, in PBEsol and then RPBE and then r²SCAN (97 atoms): 2,225 s on 16 vCPUs (AMD EPYC).", "a core hole of a slab in VASP, in PBEsol and then RPBE and then r²SCAN, 5 runs (97 atoms): 3,572 to 5,229 s each on 16 vCPUs (AMD EPYC)."]}